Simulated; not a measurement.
{"formula": "Sr2IrPt3Al4", "space_group": "P-4m2", "property": "electron–phonon coupling and superconductivity", "method": {"name": "Harmonic phonons and their coupling to the electrons by linear response in PBEsol, with spin–orbit coupling, and then the isotropic Eliashberg equations, with an assumed μ* of 0.13, the conventional value (arXiv:cond-mat/9604124), which we take at the phonons' root mean square energy", "program": "dft", "known_error": "In our tests on 11 heavy superconductors it gave 0.4 to 3.4 times the measured transition temperatures, and typically 0.8 times."}, "notes": ["The mesh of phonons stands for a supercell 12 Å wide. The electrons' smearing of 0.4 eV, with which the phonons were calculated, can hide a weak charge-density wave. For the sums over the Fermi surface, the phonons and their coupling were interpolated onto a much denser mesh.", "With an eighth of the points on the mesh for the Fermi surface, λ comes out within 1%. The full mesh's density of states is within 3% of the converged one. The phonons' own mesh wasn't refined. At q = (0, 0, 0.5), q = (0.5, 0, 0.5) and q = (0.5, 0.5, 0.5) in the reciprocal axes of the cell that is given, where a distortion would double the primitive cell, the phonons are merely interpolated, so an instability there could be missed.", "A transition temperature of zero means that none was found down to 0.1 K.", "It's in PBEsol since we don't run r²SCAN's linear response with spin–orbit coupling."], "caution": "Some of these results are doubtful; see the notes after them.", "structure": {"cell": {"a": 4.316, "c": 10.407}, "sites": [["Sr", "2g", 0, 0.5, 0.2433], ["Ir", "1a", 0, 0, 0], ["Pt", "1b", 0.5, 0.5, 0], ["Pt", "2g", 0, 0.5, 0.6304], ["Al", "1c", 0.5, 0.5, 0.5], ["Al", "1d", 0, 0, 0.5], ["Al", "2g", 0, 0.5, 0.8792]], "relaxed_in": "r²SCAN", "starting_structure": "a calculated one from the Alexandria database"}, "values": {"electron_phonon_coupling_lambda": 0.34, "lambda_by_the_element_that_moves": {"Sr": 0.05, "Ir": 0.04, "Pt": 0.16, "Al": 0.09}, "three_lowest_branches_share_of_lambda_percent": 32, "most_strongly_coupled_share_of_the_zone_that_gives_half_of_lambda_percent": 45, "superconducting_temperature_K": 0.0, "superconducting_temperature_at_other_mu_star_K": {"0.10": 0.16, "0.16": 0}, "superconducting_temperature_anisotropic_K": 0.0, "sommerfeld_coefficient_with_phonon_enhancement_mJ_per_K2_per_mol_of_formula_units": 15, "states_of_both_spins_at_fermi_level_per_eV_per_atom": 0.48, "plasma_energy_eV": 3.7, "root_mean_square_fermi_speed_1e6_m_per_s": 0.46, "coupling_weighted_logarithmic_mean_phonon_energy_meV": 13, "coupling_weighted_root_mean_square_phonon_energy_meV": 20, "lambda_times_mean_square_phonon_energy_meV2": 130, "phonon_energy_below_which_half_of_lambda_lies_meV": 11, "highest_phonon_energy_meV": 44}, "ground_state": {"method": "r²SCAN", "program": "dft", "energy_above_hull_meV_per_atom": 14, "magnetic_order": "none"}, "notes_on_the_results": {"notes": ["The values aren't for the structure given, but for the one to which it relaxes again in PBEsol without spin–orbit coupling, where its volume is 1.7% smaller.", "The density of states is averaged over much less than 0.1 eV, and a mean over that range differs from it."]}, "run_times": {"this_property": ["PBEsol single point, 2 runs (10 atoms): 9 s (64 k-points) and 14 s (486 k-points) on 4 vCPUs (Intel Xeon).", "PBEsol relaxation (10 atoms, 196 k-points, 5 steps): 24 s on 4 vCPUs (Intel Xeon).", "PBEsol+SOC DFPT electron–phonon coupling with its ground state, Boltzmann resistivity and Eliashberg equations (10 atoms, 216 k-points, 8-point q-mesh, 4,096-point fine k- and q-mesh): 1.9 h on 60 vCPUs (Intel Xeon).", "Together these used 115 vCPU-hours."]}}